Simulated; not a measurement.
{"formula": "CsRbIn2Cl8", "space_group": "I-4", "property": "spin–orbit splittings at the band edges", "method": {"name": "r²SCAN with spin–orbit coupling", "program": "dft", "known_error": "In our tests on 11 semiconductors with no atom heavier than tellurium, r²SCAN's split-off energies were typically 5% under the measured ones (in Carrier and Wei, arXiv:cond-mat/0403409), while its gaps are usually too narrow, and its spin splittings have had only one test against measurement (Sakano et al., arXiv:1205.3005)."}, "notes": ["The bands, and so the gap, were made self-consistent with spin–orbit coupling, with no atom moved.", "The remaining notes are on the crystal's structure and ground state.", "The gap of a halide in r²SCAN+rVV10 is typically 25 to 35% too narrow, by our tests."], "values": {"r²SCAN_gap_without_the_coupling_eV": 4.35, "r²SCAN_gap_with_the_coupling_eV": 4.33, "valence_top_at": "Γ", "conduction_bottom_at": "Γ", "valence_spin_splitting_meV": 0, "valence_spin_splitting_coefficient_α_eV_Å": "under 0.05", "conduction_spin_splitting_meV": 0, "conduction_spin_splitting_coefficient_α_eV_Å": "under 0.05"}, "structure": {"cell": {"a": 7.131, "c": 15.53}, "sites": [["Cs", "2a", 0, 0, 0], ["Rb", "2c", 0, 0.5, 0.25], ["In", "2b", 0, 0, 0.5], ["In", "2d", 0, 0.5, 0.75], ["Cl", "8g", 0.1477, 0.2327, 0.4133], ["Cl", "8g", 0.163, 0.7281, 0.8332]], "relaxed_in": "r²SCAN+rVV10", "starting_structure": "a calculated one from the Alexandria database"}, "ground_state": {"method": "r²SCAN+rVV10", "program": "dft", "energy_above_hull_meV_per_atom": 52, "magnetic_order": "none"}, "notes_on_the_results": {"notes": ["Without the coupling, neither edge is a threefold level that lies clear of the other bands, so no split-off energy is given.", "Spins at the valence edge: the band's two branches lie within 1 meV of each other. Near Γ they have no splitting that is linear in k, or one with a coefficient under 0.05 eV Å.", "Spins at the conduction edge: the band's two branches lie within 1 meV of each other. Near Γ they have no splitting that is linear in k, or one with a coefficient under 0.05 eV Å."]}, "run_times": {"this_property": ["r²SCAN single point, 2 runs (12 atoms): 14 s (32 k-points) and 32 s (128 k-points) on 4 vCPUs (Intel Xeon).", "r²SCAN single point with band energies, 2 runs (12 atoms, 32 k-points): 14 s (bands at 3 k-points) and 25 s (bands at 24 k-points) on 4 vCPUs (Intel Xeon).", "r²SCAN+SOC single point with band energies (12 atoms, 32 k-points, with a search for the band edges over many further k-points): 45 s on 16 vCPUs (Intel Xeon).", "Together these used 18 vCPU-minutes."]}}